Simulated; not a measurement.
{"formula": "ZnNiF4", "space_group": "C2/c", "property": "magnetic ordering temperature, exchange couplings and magnons", "method": {"name": "r²SCAN+U (U = 2.4 eV on Ni) fit to collinear orders' energies, with a classical Monte Carlo", "program": "The DFT code and UppASD 6.0.2", "known_error": "On oxides and fluorides with a U it was mostly too low, and came within a quarter of the measured ordering temperature for 7 of 9 in our first test but only 1 of 11 in a second, where it gave 0.1 to 2 times the measured one, and it was far too high for a ferromagnetic iodide."}, "notes": ["These values belong to the calculated collinear order, which may well not be the real one, and another order would have others.", "The couplings are from the energies of collinear orders, with the relaxed crystal held. 19 runs were made, in cells of up to 24 atoms. The k-meshes have 40 to 75 points.", "The model leaves out anisotropy, which can hold a collinear order against a small gain.", "The Curie–Weiss temperature is much rougher than an ordering temperature, and can have the wrong sign where couplings compete.", "A coupling's neighbours are the number of such pairs that an atom of its first site has, on average.", "With the same couplings, quantum spins S would have mean-field and Curie–Weiss temperatures (S + 1)/S times as large as these classical ones.", "With a U the couplings and magnons may still be too strong. Classical spins order too low, which can hide that in the temperature.", "The remaining notes are on the crystal's structure and ground state.", "In our tests on five chlorides and bromides, the gap in r²SCAN with a U was up to 1.5 eV too narrow. We have tested no fluoride, whose gap may be several eV too narrow.", "r²SCAN+U can choose the wrong magnetic order, or give one to a crystal that really has none."], "caution": "The crystal's structure or ground state is in some doubt; see the notes after the results.", "values": {"neel_temperature_K": null, "mean_field_temperature_K": 6.4, "curie_weiss_temperature_K": 3.5, "model_keeps_the_order": false, "magnon_bandwidth_meV": null, "mean_spins_with_what_they_induce_μB": {"Ni": 2.0}, "chief_couplings": [{"pair": "Ni–Ni", "distance_Å": 3.03, "neighbours": 2, "spins": "parallel", "J_meV": 0.67}, {"pair": "Ni–Ni", "distance_Å": 4.42, "neighbours": 2, "spins": "opposed", "J_meV": 0.02}, {"pair": "Ni–Ni", "distance_Å": 4.92, "neighbours": 2, "spins": "parallel", "J_meV": 0.0}, {"pair": "Ni–Ni", "distance_Å": 4.94, "neighbours": 2, "spins": "parallel", "J_meV": 0.0}, {"pair": "Ni–Ni", "distance_Å": 5.72, "neighbours": 2, "spins": "parallel", "J_meV": -0.01}, {"pair": "Ni–Ni", "distance_Å": 6.43, "neighbours": 4, "spins": "opposed", "J_meV": -0.02}, {"pair": "Ni–Ni", "distance_Å": 6.49, "neighbours": 4, "spins": "opposed", "J_meV": 0.0}, {"pair": "Ni–Ni", "distance_Å": 6.55, "neighbours": 2, "spins": "opposed", "J_meV": -0.16}, {"pair": "Ni–Ni", "distance_Å": 6.85, "neighbours": 2, "spins": "parallel", "J_meV": -0.03}]}, "structure": {"cell": {"a": 6.852, "b": 10.877, "c": 4.916, "beta": 133.9}, "sites": [["Zn", "4e", 0, 0.1624, 0.25], ["Ni", "4e", 0, 0.5814, 0.25], ["F", "8f", 0.1883, 0.2981, 0.6881], ["F", "8f", 0.2439, 0.4519, 0.3039]], "relaxed_in": "r²SCAN+U (U = 2.4 eV on Ni)", "starting_structure": "a calculated one from the Alexandria database"}, "ground_state": {"method": "r²SCAN+U", "program": "dft", "energy_above_hull_meV_per_atom": 61, "magnetic_order": "antiferromagnetic", "kind_of_order_is_decided_in_this_method": false}, "notes_on_the_results": {"notes": ["They are fitted to E = −Σ J e·e over pairs of unit vectors, so a positive J favours parallel spins. There are 9 couplings, out to 6.9 Å, which take in those of longer bonds. The fit has no separate term for 2 bonds within that reach, the shortest at 5.86 Å, so their couplings are either missing or taken in by others. The fit misses the energies by 0.00 meV per spin, where those energies span 1.6 meV per spin.", "All of one atom's couplings add up to: Ni +1.65 meV. In such a sum each counts as positive where it favours this order. In the model, parallel spins lie 0.37 meV per spin above this order, with the structure held.", "Cooling periodic samples in UppASD finds nothing that counts as another order, but minimising the model's energy in our own scripts finds a coplanar state, such as a spiral, under 0.01 meV per spin below this order. That gain is 0.2% of that state's energy. In that state the Ni–Ni pairs at 6.55 Å that are opposed in this order have a mean cosine of −0.93, and the Ni–Ni pairs at 6.85 Å that are parallel in this order have a mean cosine of +0.58.", "In a classical Monte Carlo (UppASD) a sample that wasn't shaped for the lower state orders at 2.9 K, against 6.4 K in mean field. Since that state isn't the collinear order that was calculated, only the mean-field figure, which is nearly the same for both, is given as a value. In one direction the order has next to no stiffness, so the Monte Carlo's figure depends much on the shape of the sample that was simulated, and isn't given as a value.", "The remaining notes are on the crystal's structure and ground state.", "The magnetic order is undecided, since the lowest states are too close to rank with confidence.", "The gap depends on the order: in r²SCAN+U and on the same k-points, another state, with a net moment of 2.0 μB per formula unit, has a gap that is 0.12 eV narrower."]}, "run_times": {"this_property": ["r²SCAN+U single point, 17 runs (24 atoms, spin-polarised): from 5 s (48 k-points) to 29 s (45 k-points) on 16 vCPUs, summing to 5.0 min.", "r²SCAN+U single point, 2 runs (12 atoms, 75 k-points, spin-polarised): 16 to 25 s each on 4 vCPUs (Intel Xeon).", "UppASD, classical Heisenberg Monte Carlo temperature scan with the model's ground state and spin waves (4 spins and 44 couplings per cell, supercells of some thousands of spins): 23 s on 16 vCPUs (Intel Xeon).", "Together these used 88 vCPU-minutes."]}}